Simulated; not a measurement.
{"formula": "C2H7AgN6O", "space_group": "P2_1/c", "property": "band gap under pressure", "method": {"name": "r²SCAN+rVV10, from cells of slightly less and more volume with the shape and atoms relaxed, at 0 K", "program": "dft", "known_error": "In our tests of r²SCAN on nine mostly stiff crystals without moments, the gap's dE/d ln V was on average 1.0 eV from the measured one and its dE/dP 7 meV per GPa, though a soft crystal's error per GPa can be many times that."}, "notes": ["Its molecules, chains or layers are only weakly bound to one another, so the modulus, and any slope per GPa, is rough.", "The remaining notes are on the crystal's structure and ground state.", "r²SCAN+rVV10 puts Cu's and Ag's filled d levels too high, so such a compound's gap is typically 0.6 to 1.1 eV too narrow, and can close."], "structure": {"cell": {"a": 6.242, "b": 15.451, "c": 6.458, "beta": 104.98}, "sites": [["Ag", "4e", 0.0548, 0.2423, 0.1246], ["C", "4e", 0.4002, 0.0915, 0.8222], ["C", "4e", 0.4327, 0.7368, 0.6157], ["O", "4e", 0.0951, 0.0095, 0.3067], ["N", "4e", 0.2038, 0.6168, 0.505], ["N", "4e", 0.2618, 0.7087, 0.0422], ["N", "4e", 0.3463, 0.6283, 0.0768], ["N", "4e", 0.3812, 0.217, 0.3065], ["N", "4e", 0.4132, 0.65, 0.6118], ["N", "4e", 0.4443, 0.1329, 0.334], ["H", "4e", 0.1515, 0.5296, 0.9267], ["H", "4e", 0.1565, 0.5722, 0.6026], ["H", "4e", 0.2159, 0.0509, 0.3159], ["H", "4e", 0.2113, 0.5866, 0.3666], ["H", "4e", 0.2699, 0.1214, 0.6964], ["H", "4e", 0.3309, 0.074, 0.956], ["H", "4e", 0.4563, 0.0333, 0.7561]], "relaxed_in": "r²SCAN+rVV10", "starting_structure": "a measured one from the Crystallography Open Database"}, "values": {"gap_slope_with_pressure_meV_per_GPa": -104, "gap_slope_with_log_volume_eV": 2.23, "least_direct_gap_slope_with_log_volume_eV": 2.23, "hydrostatic_bulk_modulus_GPa": 21.5}, "ground_state": {"method": "r²SCAN+rVV10", "program": "dft", "energy_above_hull_meV_per_atom": 274, "band_gap_eV": 3.31, "magnetic_order": "none"}, "notes_on_the_results": {"notes": ["With 2% less and more volume (steps of 0.02 in ln V), and the shape and atoms relaxed, the pressure changes by +0.47 and −0.39 GPa, which is a bulk modulus of 21.5 GPa. Each 1% of volume changes a by 0.28%, b by 0.34% and c by 0.52%, and the angles too.", "The r²SCAN+rVV10 gap changes by −45 meV when squeezed and by +44 meV when stretched, so dE/d ln V is 2.23 eV and dE/dP is −103.8 meV per GPa.", "The gap stays direct, so the least direct gap has nearly the same slope.", "The remaining notes are on the crystal's structure and ground state.", "Its volume ends 7% smaller than in the measured structure from which it began. The calculation leaves out thermal and zero-point expansion."]}, "run_times": {"this_property": ["r²SCAN+rVV10 relaxation in a fixed cell, 9 runs (68 atoms, 64 k-points): from 37 s (6 steps) to 3.3 min (12 steps) on 16 vCPUs, summing to 14 min.", "r²SCAN+rVV10 single point with band energies, 3 runs (68 atoms, 18 k-points, bands at 52 k-points): 16 to 25 s each on 16 vCPUs, summing to 65 s.", "Together these used 3.9 vCPU-hours."]}}